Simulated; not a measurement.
{"formula": "PdSbTe", "space_group": "P2_13", "property": "electron–phonon coupling and superconductivity", "method": {"name": "Harmonic phonons and their coupling to the electrons by linear response in PBEsol, with spin–orbit coupling, and then the isotropic Eliashberg equations, with an assumed μ* of 0.13, the conventional value (arXiv:cond-mat/9604124), which we take at the phonons' root mean square energy", "program": "dft", "known_error": "In our tests on 11 heavy superconductors it gave 0.4 to 3.4 times the measured transition temperatures, and typically 0.8 times."}, "notes": ["The mesh of phonons stands for a supercell 11 Å wide. The electrons' smearing of 0.4 eV, with which the phonons were calculated, can hide a weak charge-density wave. For the sums over the Fermi surface, the phonons and their coupling were interpolated onto a much denser mesh.", "A transition temperature of zero means that none was found down to 0.1 K.", "Our own script gets the gap at 0 K, which is Δ and not 2Δ, from the isotropic transition by Mitrović's fit, the coherence length from that gap, and the penetration depth from λ and the plasma energy, as means over directions for a crystal without defects.", "It's in PBEsol since we don't run r²SCAN's linear response with spin–orbit coupling."], "caution": "Some of these results are doubtful; see the notes after them.", "structure": {"cell": {"a": 6.61}, "sites": [["Pd", "4a", 0.2453, 0.2453, 0.2453], ["Sb", "4a", 0.6239, 0.6239, 0.6239], ["Te", "4a", 0.8753, 0.8753, 0.8753]], "relaxed_in": "r²SCAN", "starting_structure": "a measured one from the Crystallography Open Database"}, "values": {"electron_phonon_coupling_lambda": 0.37, "lambda_by_the_element_that_moves": {"Pd": 0.11, "Sb": 0.13, "Te": 0.14}, "three_lowest_branches_share_of_lambda_percent": 18, "most_strongly_coupled_share_of_the_zone_that_gives_half_of_lambda_percent": 47, "superconducting_temperature_K": 0.11, "superconducting_temperature_at_other_mu_star_K": {"0.10": 0.31, "0.16": 0}, "superconducting_temperature_anisotropic_K": 0.16, "superconducting_temperature_by_mcmillans_formula_K": 0.13, "superconducting_temperature_by_allen_and_dynes_formula_K": 0.13, "superconducting_gap_meV": 0.017, "london_penetration_depth_nm": 61, "coherence_length_nm": 4900, "sommerfeld_coefficient_with_phonon_enhancement_mJ_per_K2_per_mol_of_formula_units": 4.2, "states_of_both_spins_at_fermi_level_per_eV_per_atom": 0.43, "plasma_energy_eV": 3.8, "root_mean_square_fermi_speed_1e6_m_per_s": 0.54, "coupling_weighted_logarithmic_mean_phonon_energy_meV": 11, "coupling_weighted_root_mean_square_phonon_energy_meV": 13, "lambda_times_mean_square_phonon_energy_meV2": 63, "phonon_energy_below_which_half_of_lambda_lies_meV": 10, "highest_phonon_energy_meV": 22}, "measured": ["Measured on PdSbTe (phase not stated): superconducting temperature 1.2 K.", "Measured on PdSbTe (cobaltite type): superconducting temperature 1.2 K (approximate)."], "ground_state": {"method": "r²SCAN", "program": "dft", "energy_above_hull_meV_per_atom": 0, "magnetic_order": "none"}, "notes_on_the_results": {"notes": ["The values aren't for the structure given, but for the one to which it relaxes again in PBEsol without spin–orbit coupling, where its volume is 3.6% smaller.", "The anisotropic transition temperature is from equations that let the gap vary over the Fermi surface, and follow the density of states away from the Fermi level. At a quarter of that temperature, the middle 90% of the states at the Fermi level have gaps of 0.012 to 0.030 meV, a spread of 77% of their mean. With a transition under 1 K, that spread is unsure, and isn't among the values.", "With an eighth of the points on the mesh for the Fermi surface, λ comes out 1% lower, and the transition 0.1 K lower. The full mesh's density of states is within 3% of the converged one. The phonons' own mesh wasn't refined. At q = (0.5, 0, 0) and q = (0.5, 0.5, 0.5) in the reciprocal axes of the cell that is given, where a distortion would double the primitive cell, the phonons are merely interpolated, so an instability there could be missed."]}, "run_times": {"this_property": ["PBEsol single point, 2 runs (12 atoms): 7 s (32 k-points) and 22 s (432 k-points) on 4 vCPUs (AMD EPYC).", "PBEsol relaxation (12 atoms, 128 k-points, 5 steps): 23 s on 4 vCPUs (AMD EPYC).", "PBEsol+SOC DFPT electron–phonon coupling with its ground state, Boltzmann resistivity and Eliashberg equations (12 atoms, 108 k-points, 4-point q-mesh, 2,048-point fine k- and q-mesh): 45 min on 60 vCPUs (AMD EPYC).", "Together these used 46 vCPU-hours."]}}